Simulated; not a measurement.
{"formula": "HfNi14Ga", "space_group": "P4/mmm", "property": "magnetic ground state among collinear orders", "method": {"name": "r²SCAN", "program": "dft", "known_error": "On metals of V to Ni other than oxides and halides in our tests, it told rightly whether a magnet has a net moment or is an antiferromagnet in 82 of 96, made strong magnets' net moments 14% too large on average, and gave moments to 13 of 22 that have no magnetic order. Its competing phases and elements may have used any of our builds. Put on one zero, their energies agreed within 0.13 meV per atom in nine of ten, but about one magnetic run in fifty ended in another state."}, "notes": ["The moments are spins alone, and a site's is that within a sphere whose radius is about 0.4 of its atom's shortest bond.", "A label such as Ni1 counts that element's sites, in the structure's order.", "The values with spin–orbit coupling rest on a further run, with no atom moved and the spins started along c. All the others leave it out.", "Moments that are too large can reverse the polarisation's sign, as they do in iron.", "In our tests r²SCAN made most magnetic metals' net moments too large, a few by over half. A weak moment can be several times too large, and even a large one may not be real."], "caution": "Some of these results are doubtful; see the notes after them.", "structure": {"cell": {"a": 5.025, "c": 7.111}, "sites": [["Hf", "1a", 0, 0, 0], ["Ni", "1b", 0, 0, 0.5], ["Ni", "1d", 0.5, 0.5, 0.5], ["Ni", "2e", 0, 0.5, 0.5], ["Ni", "2f", 0, 0.5, 0], ["Ni", "8r", 0.2538, 0.2538, 0.262], ["Ga", "1c", 0.5, 0.5, 0]], "relaxed_in": "r²SCAN", "starting_structure": "a calculated one from the Alexandria database"}, "values": {"magnetic_order": "ferromagnetic", "kind_of_order_is_decided_in_this_method": false, "net_moment_μB_per_formula_unit": 7.29, "magnetisation_T": 0.47, "site_moments_μB": {"Hf": -0.09, "Ni1": 0.99, "Ni2": 0.88, "Ni3": 0.78, "Ni4": 0.2, "Ni5": 0.55}, "spin_polarisation_at_fermi_level_percent": -75, "with_spin_orbit": {"sizes_of_spin_moments_μB": {"Ni": {"from": 0.2, "to": 0.97}}, "net_spin_moment_μB_per_formula_unit": 7.04}, "without_it_on_the_same_k_points": {"sizes_of_spin_moments_μB": {"Ni": {"from": 0.2, "to": 0.97}}, "net_spin_moment_μB_per_formula_unit": 7.08}, "list_of_orders": [{"order": "parallel spins", "energy_meV_per_magnetic_atom": 0}, {"order": "spins opposed in none of the Ni2–Ni5 pairs at 2.43 Å, none of the Ni1–Ni3 pairs at 2.51 Å and all of the Ni5–Ni5 pairs at 3.73 Å", "energy_meV_per_magnetic_atom": 2.3}, {"order": "spins opposed in half of the Ni2–Ni5 pairs at 2.43 Å, half of the Ni1–Ni3 pairs at 2.51 Å and all of the Ni5–Ni5 pairs at 3.73 Å (0.2 to 0.8 μB on Ni)", "energy_meV_per_magnetic_atom": 50}]}, "ground_state": {"method": "r²SCAN", "program": "dft", "energy_above_hull_meV_per_atom": 63}, "notes_on_the_results": {"notes": ["By their coarse meshes of k-points, the list's energies can be several meV off.", "The polarisation is averaged over about 0.1 eV, and is negative since it favours the minority spin.", "The magnetic order is undecided, since the lowest states are too close to rank with confidence. One of them has opposed spins and no net moment, and the values are for another.", "This is the lowest state found from 66 collinear starts. The list's distances and energies, per magnetic atom, are from rougher runs with fewer k-points, on the structure relaxed from parallel spins. With the two compared states relaxed and with the full k-points, the best other state lies 2.0 meV per magnetic atom higher. The list leaves out further states, from +53 up. The atoms that count as magnetic here are 6/7 of the Ni."]}}